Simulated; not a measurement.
{"formula": "FrBi(CO3)2", "space_group": "C2/c", "property": "refractive index and optical absorption", "method": {"name": "r²SCAN by independent particles, moved to HSE06's gap, without excitons, local fields, phonons or spin–orbit coupling", "program": "dft", "known_error": "In our tests on 54 crystals with direct gaps over 1.2 eV, it missed the refractive index measured below the gap by 3% on average, while Abbe numbers were about a quarter too high, and absorption near the edge was often only half the measured."}, "notes": ["If p, d or f levels of Bi form a band edge, spin–orbit coupling mixes them, which can brighten a weak or forbidden transition, though not one that parity forbids, and can shrink the spread between polarisations.", "The onsets share the error of HSE06's gap. In our tests on 56 compounds of Tl, Pb or Bi, HSE06 without spin–orbit coupling missed the measured gap by 0.5 eV on average, and was usually too wide.", "Coordinates of k are in the reciprocal axes of the conventional cell.", "The remaining notes are on the crystal's structure and ground state.", "Nearly all the compounds of Fr from which the hull is built are copies of like elements' compounds, so a missing competing phase is likelier than usual.", "With spin–orbit coupling a gap in r²SCAN is usually too narrow, so it needn't be nearer the real one than the gap without."], "caution": "Some of these results are doubtful; see the notes after them.", "structure": {"cell": {"a": 9.476, "b": 9.767, "c": 7.53, "beta": 111.44}, "sites": [["Fr", "4e", 0, 0.1008, 0.25], ["Bi", "4e", 0, 0.5834, 0.25], ["C", "8f", 0.2106, 0.3849, 0.2466], ["O", "8f", 0.0736, 0.3953, 0.1108], ["O", "8f", 0.197, 0.2056, 0.7523], ["O", "8f", 0.2362, 0.4778, 0.3783]], "relaxed_in": "r²SCAN", "starting_structure": "a guess, made by putting other elements into another crystal's structure, with its cell estimated from like compounds, by learned potentials and a fit to DFT's volumes"}, "values": {"refractive_index_at_long_wavelengths": 1.76, "electronic_permittivity": 3.1, "refractive_index_at_589_nm": 1.79, "refractive_index_at_589_nm_by_polarisation": {"at 16° from c": 1.74, "along b": 1.78, "at 37° from a": 1.83}, "birefringence_at_long_wavelengths": 0.083, "birefringence_at_589_nm": 0.086, "abbe_number": 42, "onset_of_direct_absorption_at_1_per_μm_eV": 5.81, "onset_above_band_gap_eV": 0.09, "onset_of_direct_absorption_at_10_per_μm_eV": 6.14, "direct_absorption_at_589_nm_per_μm": 0, "efficiency_of_an_ideal_solar_cell_0.5_μm_thick_by_direct_absorption_percent": 0.0}, "ground_state": {"method": "r²SCAN", "program": "dft", "energy_above_hull_meV_per_atom": 0, "magnetic_order": "none"}, "notes_on_the_results": {"notes": ["Every transition is moved up by 1.05 eV, which makes the least direct gap 5.78 eV, as in HSE06. The band gap in HSE06 is 5.73 eV, and without phonons nothing is absorbed between the two.", "The transition across r²SCAN's least direct gap, at the zone-boundary point k = (0.5, 0.5, 0), is forbidden or nearly so: its Kane energy 2|p|²/m is under 0.01 eV. The first transition at that point whose mean Kane energy is 1 eV or more lies 0.86 eV higher.", "Some polarisation reaches 1 per μm at 5.78 eV, and at 5.87 eV all of them do, a spread of 0.09 eV. The first polarisation lies at 13° from c and the last at 54° from a, 70° apart.", "Up to 13 eV, the mean ε₂, smoothed by 0.1 eV, has peaks of 1.1 at 6.3 eV, 3.9 at 6.8 eV and 4.2 at 8.9 eV.", "Spin–orbit coupling, which is left out, narrows the least direct gap by 0.90 eV, and may move the onsets by as much.", "The remaining notes are on the crystal's structure and ground state.", "Without spin–orbit coupling, a wide gap in r²SCAN of an oxide of Bi is typically within about 10% of the measured edge of absorption."]}, "run_times": {"this_property": ["HSE06 single point with band energies (20 atoms, 18 k-points, bands at 5 k-points): 26 s on 16 vCPUs (Intel Xeon).", "r²SCAN single point with independent-particle optics, 2 runs (20 atoms, 48 k-points): 21 s (1 k-point for the optics, 41 empty bands) and 13 min (67 empty bands, k·p interpolation between the k-points) on 4 vCPUs.", "Together these used 59 vCPU-minutes."]}}